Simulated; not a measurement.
{"formula": "Ba2SrSnS4", "space_group": "Imma", "property": "effective masses", "method": {"name": "r²SCAN+rVV10 without spin–orbit coupling or phonons, as the bare bands' conductivity masses, averaged over each edge's carriers at 300 K", "program": "The DFT code and BoltzTraP2 26.3.1", "known_error": "In our tests against HSE06 with spin–orbit coupling, r²SCAN's mean masses were 8% off for the electrons of 12 semiconductors and 13% off for the holes of nine, which were mostly too light."}, "notes": ["A carrier's mass is the harmonic mean over directions.", "The distance to the next band is the least at one k-point, among the states within 0.1 eV of the edge.", "Coordinates of k are in the reciprocal axes of the conventional cell.", "The remaining notes are on the crystal's structure and ground state.", "The gap in r²SCAN+rVV10 is typically 20 to 30% too narrow, by our tests."], "structure": {"cell": {"a": 8.696, "b": 8.728, "c": 12.313}, "sites": [["Ba", "4a", 0, 0, 0], ["Ba", "4c", 0.25, 0.25, 0.25], ["Sr", "4d", 0.25, 0.25, 0.75], ["Sn", "4b", 0, 0, 0.5], ["S", "8h", 0, 0.0099, 0.7441], ["S", "8i", 0.2388, 0.25, 0.505]], "relaxed_in": "r²SCAN+rVV10", "starting_structure": "a calculated one from the Alexandria database"}, "values": {"electron_mass_mₑ": 0.52, "electron_masses_by_direction_mₑ": {"along b": 0.48, "along a": 0.52, "along c": 0.57}, "electron_density_of_states_mass_mₑ": 0.5, "effective_density_of_conduction_states_at_300_K_per_cm3": 8.9e+18, "conduction_bottom_at": "Γ", "distance_to_the_next_conduction_band_eV": 0.15, "hole_mass_mₑ": 0.86, "hole_masses_by_direction_mₑ": {"along a": 0.75, "along c": 0.89, "along b": 0.97}, "hole_density_of_states_mass_mₑ": 2.1, "effective_density_of_valence_states_at_300_K_per_cm3": 7.7e+19, "valence_top_at": "zone-boundary point k = (0.5, 0, 0.5)", "distance_to_the_next_valence_band_eV": 0.02}, "ground_state": {"method": "r²SCAN+rVV10", "program": "dft", "energy_above_hull_meV_per_atom": 79, "magnetic_order": "none"}, "run_times": {"this_property": ["r²SCAN+rVV10 single point with band energies, 5 runs (16 atoms, 3×3×3 k-mesh): from 9 s (bands at 27 k-points) to 42 s (bands at 320 k-points) on 16 vCPUs (AMD EPYC), summing to 2.1 min.", "r²SCAN+rVV10 single point with band energies (16 atoms, 3×3×3 k-mesh, bands at 5 k-points): 15 s on 4 vCPUs (AMD EPYC).", "BoltzTraP2, band interpolation and Boltzmann transport (16 atoms, 5 bands, 434 irreducible k-points): 11 s on 4 vCPUs (AMD EPYC).", "Together these used 36 vCPU-minutes."]}}